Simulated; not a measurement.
{"formula": "HfN", "space_group": "Fm-3m", "property": "sound speeds, the Debye temperature, and rough estimates of the thermal conductivity", "method": {"name": "Christoffel's equation for sound, starting from the crystal as relaxed in optB86b-vdW", "program": "VASP 6.6.1", "run_in": "optB86b-vdW", "by_quantity": ["Debye temperature, longitudinal speed of sound, transverse speed of sound: optB86b-vdW, from the elastic constants"], "in_general": "The elastic constants, from strained cells in the ground state's own method, give the speeds and the Debye temperature. Cahill's model gives the conductivity of a glass, and Slack's formula a rough one for the crystal, with no scattering calculated and the anharmonicity guessed from Poisson's ratio. In our test on 51 measured crystals, with r²SCAN's elastic constants, Slack's was typically off by a factor of 2.6, either way. The ground state's own program gives the stresses. Our own scripts fit the elastic constants to them, and apply the published formulas."}, "values": {"longitudinal_sound_speed_of_a_polycrystal_in_km/s": 6.0, "shear_sound_speed_of_a_polycrystal_in_km/s": 3.4, "Debye_mean_of_the_sound_speeds_in_km/s": 3.72, "highest_sound_speed_in_any_direction_in_km/s": 6.73, "lowest_sound_speed_in_any_direction_in_km/s": 2.89, "acoustic_impedance_of_a_polycrystal_in_MRayl": 82.9, "Debye_temperature_from_the_elastic_constants_in_K": 490, "least_lattice_thermal_conductivity_at_300_K_by_Cahill's_model_in_W/(m_K)": 1.18, "lattice_thermal_conductivity_at_300_K_by_Slack's_formula_in_W/(m_K)": null}, "structure": {"cell": {"a": 4.525}, "sites": [["Hf", "4a", 0, 0, 0], ["N", "4b", 0.5, 0.5, 0.5]], "relaxed_in": "optB86b-vdW", "starting_structure": "a measured one from the Crystallography Open Database"}, "notes_on_the_results": {"notes": ["Sound, from the elastic constants by VASP's optB86b-vdW: in a polycrystal 6.00 km/s lengthwise and 3.40 in shear, from a bulk modulus of 285 GPa, a shear modulus of 160 GPa and a density of 13.80 g/cm³. Its acoustic impedance is 82.9 MRayl.", "The three waves' speeds in km/s are 6.73, 2.89 and 2.89 along a. Over all directions they range from 2.89 to 6.73.", "Debye temperature: 490 K, from a mean speed of 3.72 km/s, which is over the single crystal's directions and weights the slowest waves most.", "Cahill's model gives 1.18 W/(m K) at 300 K for the conductivity that its lattice would have as a glass, which is roughly the least that it could have.", "In optB86b-vdW it is a metal, whose electrons carry and scatter heat, so Slack's estimate is left out."]}, "run_times": {"this_calculation": ["The learned potential PET-OMat, finite-difference Hessian to precondition DFT's relaxation, 2 runs (2 atoms): 1 s each on 4 vCPUs (AMD EPYC).", "VASP, optB86b-vdW relaxation in a fixed cell for the elastic constants, 2 runs (2 atoms, 26×26×26 k-mesh, 1 step): 86 s to 1.8 min each on 16 vCPUs (AMD EPYC).", "Together these used 51 vCPU-minutes."]}}